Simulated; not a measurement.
{"formula": "CoRhPd4", "space_group": "C2/m", "property": "electric field gradients and quadrupole couplings", "method": {"name": "r²SCAN", "program": "our DFT code", "known_error": "In our tests on 74 crystals, none a known magnet or with a U, 83 quadrupole couplings lay typically 10% from the measured ones, but small ones can be far off, and in four salts with nearly degenerate d orbitals Fe's Mössbauer splittings were mostly 1.6 to 3 times too large."}, "notes": ["The gradients are for atoms at rest. Vzz is the tensor's principal value of largest size. A coupling is the size of eQVzz/h, for the isotope's tabulated quadrupole moment Q (Stone, IAEA, INDC(NDS)-0833, 2021). A site's number counts its element's sites in the structure's order.", "The gradients are those of the magnetic state, whose order, uneven filling of the orbitals or slight distortion can give a site a gradient or an asymmetry that the structure's symmetry forbids. Where it makes a site's atoms differ, the largest is given. An NQR line leaves out the hyperfine field of that order, which would split it.", "The remaining notes are on the crystal's structure and ground state.", "r²SCAN puts the magnetic metals Cr, Fe and Co too low in energy beside many of their compounds, so one that has been made can seem unstable, most of all where that element is among its competing phases.", "r²SCAN can give a metal moments that are too large, or that the real one lacks, and can choose the wrong order."], "caution": "Some of these results are doubtful; see the notes after them.", "structure": {"cell": {"a": 14.115, "b": 2.726, "c": 10.118, "beta": 118.23}, "sites": [["Co", "4i", 0.2387, 0, 0.3857], ["Rh", "4i", 0.0697, 0, 0.874], ["Pd", "4i", 0.1024, 0, 0.623], ["Pd", "4i", 0.2643, 0, 0.1273], ["Pd", "4i", 0.4012, 0, 0.8699], ["Pd", "4i", 0.4254, 0, 0.6255]], "relaxed_in": "r²SCAN", "starting_structure": "a calculated one from the Alexandria database"}, "values": {"sites": {"Co": {"Vzz_1e21_V_per_m2": 1.61, "asymmetry": 0.41, "Vzz_axis": "at 44° to its shortest bond (to Co)", "isotope": "59Co", "quadrupole_coupling_size_MHz": 16.3, "highest_NQR_line_MHz": 3.43}, "Rh": {"Vzz_1e21_V_per_m2": -0.64, "asymmetry": 0.33}, "Pd1": {"Vzz_1e21_V_per_m2": 2.63, "asymmetry": 0.24, "isotope": "105Pd", "quadrupole_coupling_size_MHz": 42.0, "highest_NQR_line_MHz": 12.5}, "Pd2": {"Vzz_1e21_V_per_m2": 2.56, "asymmetry": 0.33, "isotope": "105Pd", "quadrupole_coupling_size_MHz": 40.9, "highest_NQR_line_MHz": 12.0}, "Pd3": {"Vzz_1e21_V_per_m2": -1.1, "asymmetry": 0.39, "isotope": "105Pd", "quadrupole_coupling_size_MHz": 17.6, "highest_NQR_line_MHz": 5.14}, "Pd4": {"Vzz_1e21_V_per_m2": 3.18, "asymmetry": 0.1, "isotope": "105Pd", "quadrupole_coupling_size_MHz": 50.8, "highest_NQR_line_MHz": 15.2}}}, "ground_state": {"method": "r²SCAN", "program": "our DFT code", "energy_above_hull_meV_per_atom": 79, "magnetic_order": "ferromagnetic"}, "notes_on_the_results": {"notes": ["By Löwdin's projections, Co's d orbitals hold 7.58 electrons, and dxy + dx²−y² − (dxz + dyz)/2 − dz² is +0.06, with z along the axis of Vzz. These counts move charge from anions to cations, so they compare only between sites with like neighbours, and to about 0.03 electron. A positive imbalance makes Vzz more positive, but uneven p orbitals, which aren't counted, often outweigh it.", "The gradient at Pd1, Pd2, Pd3 and Pd4 is what is left of large parts that cancel. In our repeats of gradients over 0.3 × 10²¹ V/m² that passed our other checks, our DFT code's and VASP's sizes differed by over a quarter at 3 of 36 sites of Pd and 12 of 55 of Pt.", "At Rh, Pd1, Pd2, Pd3 and Pd4, a coarser mesh of k-points may change the gradient by up to a quarter, or by 0.04 × 10²¹ V/m² where it is small.", "The remaining notes are on the crystal's structure and ground state.", "The ground state leaves out spin–orbit coupling, which is strong on Rh, and can change or remove the moments, and with them the order and any gap."]}, "run_times": {"this_property": ["Our DFT code, r²SCAN single point with electric field gradients, 2 runs (12 atoms, spin-polarised): 2.2 min (500 k-points) and 5.3 min (1,152 k-points) on 16 vCPUs (Intel Xeon).", "Our DFT code, r²SCAN single point (12 atoms, 500 k-points, spin-polarised): 3.0 min on 16 vCPUs (Intel Xeon).", "Together these used 2.8 vCPU-hours."]}}